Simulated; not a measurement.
{"formula": "SrIr2B2", "space_group": "Fddd", "property": "phonon spectrum", "method": {"name": "harmonic phonons by finite displacements in r²SCAN", "program": "The DFT code for the forces and phonopy 4.13 for the interpolation, with our own scripts for the force constants and sums", "known_error": "In our tests on crystals that r²SCAN makes metals without moments, the entropy at 298 K was typically 2% from the measured one and at worst 13% too low (13 crystals), the highest optical frequency at Γ, without any longitudinal shift, typically 4% and at worst 14% (14), and the zone's boundary wasn't tested."}, "notes": ["The force constants are from frozen waves at 5 distinct wavevectors, on a superlattice that is at least 11 Å across.", "The electrons are smeared by 0.15 eV, which weakens any anomaly that comes from the Fermi surface.", "The sums over the modes are given whether or not the crystal survives to each temperature, and leave out anharmonicity, thermal expansion and the electrons' part.", "The k-points can move a metal's low modes far: in our tests a denser mesh raised one by half in one metal, and made a large imaginary one real in another.", "An instability that the Fermi surface causes between the calculated wavevectors could be missed, as could a weak one to a uniform strain.", "The Debye temperature is that of a Debye spectrum with the same mean frequency, and can lie far from the usual one, which rests on the sound waves.", "The dispersion's lines are in the reciprocal axes of the conventional cell, and run from Γ up to the wave that doubles the primitive cell. A point with * is interpolated, which is least sure for the lowest branches, and can make a real mode imaginary.", "Wavevectors q are in the reciprocal axes of the conventional cell.", "The values leave out spin–orbit coupling."], "structure": {"origin_choice": 2, "cell": {"a": 6.064, "b": 9.42, "c": 10.707}, "sites": [["Sr", "8a", 0.125, 0.125, 0.125], ["Ir", "16g", 0.125, 0.125, 0.4941], ["B", "16f", 0.125, 0.4512, 0.125]], "relaxed_in": "r²SCAN", "starting_structure": "a measured one from the Crystallography Open Database"}, "values": {"has_imaginary_modes": false, "highest_frequency_cm-1": 796, "optical_frequencies_at_gamma_cm-1": [95, 104, 115, 128, 135, 139, 140, 145, 165, 174, 180, 180, 189, 195, 204, 349, 376, 377, 442, 477, 505, 548, 578, 635, 674, 687, 796], "frequencies_at_zone_boundary_cm-1": {"q = (1/2, 1/2, 1/2)": [63, 74, 88, 103, 104, 128, 130, 139, 145, 148, 152, 154, 159, 166, 173, 175, 194, 202, 363, 377, 382, 407, 507, 514, 546, 559, 655, 694, 710, 752], "q = (1, 0, 0)": [75, 75, 125, 125, 127, 127, 128, 128, 137, 137, 139, 139, 172, 172, 176, 176, 182, 182, 353, 353, 403, 403, 528, 528, 537, 537, 683, 683, 718, 718], "q = (0, 0, 1)": [75, 75, 91, 91, 116, 116, 129, 129, 138, 138, 149, 149, 159, 159, 176, 176, 203, 203, 360, 360, 389, 389, 505, 505, 554, 554, 676, 676, 739, 739], "q = (0, 1, 0)": [79, 79, 92, 92, 108, 108, 136, 136, 147, 147, 158, 158, 167, 167, 174, 174, 195, 195, 348, 348, 418, 418, 518, 518, 564, 564, 656, 656, 737, 737]}, "dispersion_cm-1": {"(ζ, 0, 0)": {"ζ = 0": [0, 0, 0, 95, 104, 115, 128, 135, 139, 140, 145, 165, 174, 180, 180, 189, 195, 204, 349, 376, 377, 442, 477, 505, 548, 578, 635, 674, 687, 796], "ζ = 1/2*": [69, 78, 91, 92, 113, 127, 129, 130, 133, 144, 149, 159, 165, 167, 173, 178, 192, 205, 360, 373, 397, 405, 508, 513, 538, 559, 641, 697, 706, 759], "ζ = 1": [75, 75, 125, 125, 127, 127, 128, 128, 137, 137, 139, 139, 172, 172, 176, 176, 182, 182, 353, 353, 403, 403, 528, 528, 537, 537, 683, 683, 718, 718]}, "(0, ζ, 0)": {"ζ = 0": [0, 0, 0, 95, 104, 115, 128, 135, 139, 140, 145, 165, 174, 180, 180, 189, 195, 204, 349, 376, 377, 442, 477, 505, 548, 578, 635, 674, 687, 796], "ζ = 1/2*": [45, 45, 88, 88, 109, 125, 129, 129, 134, 138, 149, 167, 167, 168, 185, 187, 192, 201, 346, 360, 394, 436, 491, 518, 548, 578, 641, 669, 701, 778], "ζ = 1": [79, 79, 92, 92, 108, 108, 136, 136, 147, 147, 158, 158, 167, 167, 174, 174, 195, 195, 348, 348, 418, 418, 518, 518, 564, 564, 656, 656, 737, 737]}, "(0, 0, ζ)": {"ζ = 0": [0, 0, 0, 95, 104, 115, 128, 135, 139, 140, 145, 165, 174, 180, 180, 189, 195, 204, 349, 376, 377, 442, 477, 505, 548, 578, 635, 674, 687, 796], "ζ = 1/2*": [38, 40, 72, 97, 110, 122, 123, 132, 136, 140, 144, 161, 172, 172, 178, 180, 199, 204, 351, 371, 375, 423, 489, 508, 546, 570, 673, 674, 683, 784], "ζ = 1": [75, 75, 91, 91, 116, 116, 129, 129, 138, 138, 149, 149, 159, 159, 176, 176, 203, 203, 360, 360, 389, 389, 505, 505, 554, 554, 676, 676, 739, 739]}}, "density_of_states": {"bin_width_cm-1": 40, "percent_of_modes": [1, 5, 12, 22, 18, 2, 0, 0, 3, 7, 3, 0, 6, 6, 2, 0, 4, 5, 3, 1]}, "mean_frequency_cm-1": 298, "mean_frequency_by_element_cm-1": {"Sr": 132, "Ir": 149, "B": 530}, "debye_temperature_of_the_mean_frequency_K": 572, "widest_gap_cm-1": 141, "branch_groups": [{"branches": 18, "range_cm-1": [0, 205], "kinetic_energy_percent": {"Ir": 65, "Sr": 33}}, {"branches": 4, "range_cm-1": [346, 442], "kinetic_energy_percent": {"B": 98}}, {"branches": 4, "range_cm-1": [477, 579], "kinetic_energy_percent": {"B": 98}}, {"branches": 4, "range_cm-1": [635, 796], "kinetic_energy_percent": {"B": 98}}], "zero_point_energy_meV_per_atom": 55.4, "vibrational_free_energy_meV_per_atom": {"50 K": 55, "100 K": 52, "200 K": 39, "298 K": 17, "600 K": -89, "1000 K": -286}, "vibrational_entropy_J_per_K_mol_atoms": {"50 K": 2.2, "100 K": 8.0, "200 K": 17.9, "298 K": 25.4, "600 K": 40.8, "1000 K": 53.1}, "isochoric_heat_capacity_J_per_K_mol_atoms": {"50 K": 5.1, "100 K": 11.3, "200 K": 17.2, "298 K": 20.3, "600 K": 23.5, "1000 K": 24.4}, "isochoric_specific_heat_at_298_K_J_per_g_K": 0.205, "mean_on_site_force_constant_N_per_m": {"Sr": 97, "Ir": 305, "B": 193}, "rms_displacement_along_one_axis_at_298_K_Å": {"Sr": 0.082, "Ir": 0.058, "B": 0.077}, "rms_displacement_along_one_axis_at_0_K_Å": {"Sr": 0.04, "Ir": 0.027, "B": 0.058}, "rms_displacement_by_axis_at_298_K_Å": {"Sr": {"a": 0.078, "b": 0.072, "c": 0.095}, "Ir": {"a": 0.06, "b": 0.056, "c": 0.058}, "B": {"a": 0.084, "b": 0.072, "c": 0.074}}}, "ground_state": {"method": "r²SCAN", "program": "dft", "energy_above_hull_meV_per_atom": 0, "magnetic_order": "none"}, "notes_on_the_results": {"notes": ["The zone's boundary is listed only where a wave doubles the cell. The softest mode there has 92% of its kinetic energy on Ir. Ir moves furthest."]}, "run_times": {"this_property": ["r²SCAN single point (10 atoms, 576 k-points): 26 s on 4 vCPUs (AMD EPYC).", "r²SCAN single point, 40 runs: from 16 s (10 atoms, 576 k-points) to 50 s (20 atoms, 288 k-points) on 16 vCPUs (AMD EPYC), summing to 22 min.", "phonopy, phonon spectrum and thermal properties from given force constants (10 atoms): 2 s on 4 vCPUs (AMD EPYC).", "phonopy, phonon density of states from given force constants (10 atoms): 2 s on 4 vCPUs (AMD EPYC).", "phonopy, phonon dispersion from given force constants (10 atoms): 2 s on 4 vCPUs (AMD EPYC).", "Together these used 5.9 vCPU-hours."]}}